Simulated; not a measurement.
{"formula": "Y5ScZn6", "space_group": "Cmmm", "property": "plasma frequency and Fermi velocity", "method": {"name": "r²SCAN", "program": "The DFT code and BoltzTraP2 26.3.1", "known_error": "In our tests on 28 metals, its plasma frequencies missed the measured ones by 13% in the median and were mostly too high, most of all in the magnets Fe and FeSn, at 1.7 and 2.6 times the measured."}, "notes": ["BoltzTraP2 interpolated the bands from 2358 irreducible k-points. The sums over the Fermi surface are at 300 K, without spin–orbit coupling. The plasma frequency is Drude's, unscreened. All electrons are taken to have one mean free path λ, which isn't calculated. Correlations that make electrons heavier are left out."], "structure": {"cell": {"a": 4.979, "b": 14.988, "c": 7.054}, "sites": [["Y", "2a", 0, 0, 0], ["Y", "4i", 0, 0.3302, 0], ["Y", "4j", 0, 0.3353, 0.5], ["Sc", "2d", 0, 0, 0.5], ["Zn", "4l", 0, 0.5, 0.2593], ["Zn", "8n", 0, 0.1611, 0.2598]], "relaxed_in": "r²SCAN", "starting_structure": "a calculated one from the Alexandria database"}, "values": {"plasma_frequency_eV": 3.67, "rms_fermi_velocity_1e5_m_per_s": 3.57, "resistivity_times_mean_free_path_1e-16_ohm_m2": 14.2, "lowest_plasma_frequency_eV": 3.35, "highest_plasma_frequency_eV": 3.92, "resistivity_times_mean_free_path_along_best_axis_1e-16_ohm_m2": 13.1, "resistivity_times_mean_free_path_along_worst_axis_1e-16_ohm_m2": 16.4}, "ground_state": {"method": "r²SCAN", "program": "dft", "energy_above_hull_meV_per_atom": 8, "magnetic_order": "none"}, "notes_on_the_results": {"notes": ["The plasma frequency is 3.92 eV along b, 3.74 along a and 3.35 along c, with a root mean square of 3.67. On their own k-mesh, these sums have 0.89 states per eV and atom at the Fermi level.", "The resistivity times λ is 13.1 × 10⁻¹⁶ Ω m² along b, 13.7 along a and 16.4 along c, with a harmonic mean of 14.2."]}, "run_times": {"this_property": ["r²SCAN single point with band energies, 10 runs (12 atoms, 162 k-points): from 10 s (bands at 70 k-points) to 39 s (bands at 1,179 k-points) on 16 vCPUs, summing to 3.4 min.", "BoltzTraP2, band interpolation and Boltzmann transport, 5 runs (12 atoms, 10 bands): from 3 s (70 irreducible k-points) to 31 s (2,358 irreducible k-points) on 4 vCPUs (Intel Xeon), summing to 49 s.", "Together these used 58 vCPU-minutes."]}}